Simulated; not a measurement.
{"formula": "ZnS", "space_group": "P3m1", "property": "shifts of the vibrations at Γ with pressure", "method": {"name": "harmonic modes at Γ, from force constants by perturbation theory in r²SCAN, in cells with 2% less and more volume, with the shape and atoms relaxed", "program": "The DFT code, with our own scripts for the modes and their slopes", "known_error": "In our tests on 14 insulators without moments, half of 62 measured slopes, all under 10 cm⁻¹ per GPa, were met within 0.4, and nine in ten within 1.1."}, "notes": ["A Grüneisen parameter is −d ln ν/d ln V, and a slope is that times the frequency over the bulk modulus, both at zero pressure and 0 K.", "Under 50 cm⁻¹ neither a Grüneisen parameter nor a slope counts as a value, since a small error in the forces can change them much.", "In our tests, two codes' Grüneisen parameters differed by up to 0.15 for lines above 170 cm⁻¹, and mostly by up to 0.4 for those from 90 to 150, and none under 90 was compared. For a line near 90 cm⁻¹ that pressure softens fast, they were −5.9 and −4.4.", "Polar modes are taken at their transverse frequencies.", "The remaining notes are on the crystal's structure and ground state.", "The gap in r²SCAN is typically 20 to 30% too narrow, by our tests."], "structure": {"cell": {"a": 3.809, "c": 24.933}, "sites": [["Zn", "1a", 0, 0, 0], ["Zn", "1a", 0, 0, 0.2502], ["Zn", "1a", 0, 0, 0.5004], ["Zn", "1b", "1/3", "2/3", 0.125], ["Zn", "1b", "1/3", "2/3", 0.3754], ["Zn", "1b", "1/3", "2/3", 0.7502], ["Zn", "1c", "2/3", "1/3", 0.6252], ["Zn", "1c", "2/3", "1/3", 0.8752], ["S", "1a", 0, 0, 0.0936], ["S", "1a", 0, 0, 0.3439], ["S", "1a", 0, 0, 0.594], ["S", "1b", "1/3", "2/3", 0.2187], ["S", "1b", "1/3", "2/3", 0.4691], ["S", "1b", "1/3", "2/3", 0.8439], ["S", "1c", "2/3", "1/3", 0.7188], ["S", "1c", "2/3", "1/3", 0.9688]], "relaxed_in": "r²SCAN", "starting_structure": "a calculated one from the Materials Project"}, "values": {"highest_mode_slope_cm-1_per_GPa": 5.0, "highest_mode_gruneisen_parameter": 1.14, "least_gruneisen_parameter_of_modes_from_50_cm-1": -1.1, "modes": [{"frequency_cm-1": 34, "symmetry": "E", "allowed_in": "Raman and infrared", "gruneisen_parameter": null, "slope_cm-1_per_GPa": null, "kinetic_energy_and_motion": "Zn 69%, S 31%"}, {"frequency_cm-1": 34, "symmetry": "E", "allowed_in": "Raman and infrared", "gruneisen_parameter": null, "slope_cm-1_per_GPa": null, "kinetic_energy_and_motion": "Zn 69%, S 31%"}, {"frequency_cm-1": 58, "symmetry": "E", "allowed_in": "Raman and infrared", "gruneisen_parameter": -0.7, "slope_cm-1_per_GPa": -0.5, "kinetic_energy_and_motion": "Zn 72%, S 28%"}, {"frequency_cm-1": 58, "symmetry": "E", "allowed_in": "Raman and infrared", "gruneisen_parameter": -0.7, "slope_cm-1_per_GPa": -0.5, "kinetic_energy_and_motion": "Zn 72%, S 28%"}, {"frequency_cm-1": 69, "symmetry": "E", "allowed_in": "Raman and infrared", "gruneisen_parameter": -1.0, "slope_cm-1_per_GPa": -0.8, "kinetic_energy_and_motion": "Zn 75%, S 25%"}, {"frequency_cm-1": 69, "symmetry": "E", "allowed_in": "Raman and infrared", "gruneisen_parameter": -0.9, "slope_cm-1_per_GPa": -0.8, "kinetic_energy_and_motion": "Zn 75%, S 25%"}, {"frequency_cm-1": 72, "symmetry": "E", "allowed_in": "Raman and infrared", "gruneisen_parameter": -1.1, "slope_cm-1_per_GPa": -1.0, "kinetic_energy_and_motion": "Zn 75%, S 25%"}, {"frequency_cm-1": 78, "symmetry": "A1", "allowed_in": "Raman and infrared", "gruneisen_parameter": 1.2, "slope_cm-1_per_GPa": 1.2, "kinetic_energy_and_motion": "Zn 70%, S 30%"}, {"frequency_cm-1": 78, "symmetry": "A1", "allowed_in": "Raman and infrared", "gruneisen_parameter": 1.2, "slope_cm-1_per_GPa": 1.2, "kinetic_energy_and_motion": "Zn 70%, S 30%"}, {"frequency_cm-1": 142, "symmetry": "A1", "allowed_in": "Raman and infrared", "gruneisen_parameter": 1.1, "slope_cm-1_per_GPa": 2.0, "kinetic_energy_and_motion": "Zn 79%, S 21%"}, {"frequency_cm-1": 142, "symmetry": "A1", "allowed_in": "Raman and infrared", "gruneisen_parameter": 1.1, "slope_cm-1_per_GPa": 2.0, "kinetic_energy_and_motion": "Zn 79%, S 21%"}, {"frequency_cm-1": 182, "symmetry": "A1", "allowed_in": "Raman and infrared", "gruneisen_parameter": 0.98, "slope_cm-1_per_GPa": 2.3, "kinetic_energy_and_motion": "Zn 91%"}, {"frequency_cm-1": 183, "symmetry": "A1", "allowed_in": "Raman and infrared", "gruneisen_parameter": 0.97, "slope_cm-1_per_GPa": 2.3, "kinetic_energy_and_motion": "Zn 91%"}, {"frequency_cm-1": 196, "symmetry": "A1", "allowed_in": "Raman and infrared", "gruneisen_parameter": 0.91, "slope_cm-1_per_GPa": 2.3, "kinetic_energy_and_motion": "Zn 97%"}, {"frequency_cm-1": 272, "symmetry": "A1", "allowed_in": "Raman and infrared", "gruneisen_parameter": 1.85, "slope_cm-1_per_GPa": 6.4, "kinetic_energy_and_motion": "S 67%, Zn 33%; stretches Zn–S"}, {"frequency_cm-1": 274, "symmetry": "E", "allowed_in": "Raman and infrared", "gruneisen_parameter": 1.75, "slope_cm-1_per_GPa": 6.1, "kinetic_energy_and_motion": "S 67%, Zn 33%; stretches Zn–S"}, {"frequency_cm-1": 275, "symmetry": "E", "allowed_in": "Raman and infrared", "gruneisen_parameter": 1.78, "slope_cm-1_per_GPa": 6.2, "kinetic_energy_and_motion": "S 69%, Zn 31%; stretches Zn–S"}, {"frequency_cm-1": 276, "symmetry": "E", "allowed_in": "Raman and infrared", "gruneisen_parameter": 1.76, "slope_cm-1_per_GPa": 6.2, "kinetic_energy_and_motion": "S 69%, Zn 31%; stretches Zn–S"}, {"frequency_cm-1": 279, "symmetry": "E", "allowed_in": "Raman and infrared", "gruneisen_parameter": 1.8, "slope_cm-1_per_GPa": 6.4, "kinetic_energy_and_motion": "S 72%, Zn 28%; stretches Zn–S"}, {"frequency_cm-1": 279, "symmetry": "E", "allowed_in": "Raman and infrared", "gruneisen_parameter": 1.79, "slope_cm-1_per_GPa": 6.4, "kinetic_energy_and_motion": "S 72%, Zn 28%; stretches Zn–S"}, {"frequency_cm-1": 281, "symmetry": "E", "allowed_in": "Raman and infrared", "gruneisen_parameter": 1.82, "slope_cm-1_per_GPa": 6.5, "kinetic_energy_and_motion": "S 74%, Zn 26%; stretches Zn–S"}, {"frequency_cm-1": 286, "symmetry": "E", "allowed_in": "Raman and infrared", "gruneisen_parameter": 1.81, "slope_cm-1_per_GPa": 6.6, "kinetic_energy_and_motion": "S 75%, Zn 25%; stretches Zn–S"}, {"frequency_cm-1": 287, "symmetry": "E", "allowed_in": "Raman and infrared", "gruneisen_parameter": 1.81, "slope_cm-1_per_GPa": 6.6, "kinetic_energy_and_motion": "S 75%, Zn 25%; stretches Zn–S"}, {"frequency_cm-1": 338, "symmetry": "A1", "allowed_in": "Raman and infrared", "gruneisen_parameter": 1.31, "slope_cm-1_per_GPa": 5.7, "kinetic_energy_and_motion": "S 90%; stretches Zn–S"}, {"frequency_cm-1": 338, "symmetry": "A1", "allowed_in": "Raman and infrared", "gruneisen_parameter": 1.34, "slope_cm-1_per_GPa": 5.8, "kinetic_energy_and_motion": "S 94%; stretches Zn–S"}, {"frequency_cm-1": 339, "symmetry": "A1", "allowed_in": "Raman and infrared", "gruneisen_parameter": 1.33, "slope_cm-1_per_GPa": 5.8, "kinetic_energy_and_motion": "S 92%; stretches Zn–S"}, {"frequency_cm-1": 340, "symmetry": "A1", "allowed_in": "Raman and infrared", "gruneisen_parameter": 1.22, "slope_cm-1_per_GPa": 5.3, "kinetic_energy_and_motion": "S 80%, Zn 20%; stretches Zn–S"}, {"frequency_cm-1": 340, "symmetry": "A1", "allowed_in": "Raman and infrared", "gruneisen_parameter": 1.23, "slope_cm-1_per_GPa": 5.3, "kinetic_energy_and_motion": "S 81%, Zn 19%; stretches Zn–S"}, {"frequency_cm-1": 342, "symmetry": "A1", "allowed_in": "Raman and infrared", "gruneisen_parameter": 1.14, "slope_cm-1_per_GPa": 4.9, "kinetic_energy_and_motion": "S 71%, Zn 29%; stretches Zn–S"}, {"frequency_cm-1": 342, "symmetry": "A1", "allowed_in": "Raman and infrared", "gruneisen_parameter": 1.14, "slope_cm-1_per_GPa": 5.0, "kinetic_energy_and_motion": "S 71%, Zn 29%; stretches Zn–S"}], "bulk_modulus_GPa": 78, "percent_change_of_axes_for_1_percent_of_volume": {"a": 0.34, "c": 0.32}}, "measured": ["Measured on ZnS (F-43m): bulk modulus 77.1 GPa.", "Measured on ZnS (phase not stated): bulk modulus 77.1 GPa.", "Measured on ZnS (zincblende, F-43m): bulk modulus 77 GPa (low-temperature limit)."], "ground_state": {"method": "r²SCAN", "program": "dft", "energy_above_hull_meV_per_atom": 0, "magnetic_order": "none"}, "notes_on_the_results": {"notes": ["A separate calculation of its harmonic spectrum, by frozen waves, found no imaginary mode at its own wavevectors."]}, "run_times": {"this_property": ["r²SCAN relaxation in a fixed cell, 5 runs (16 atoms, 144 k-points): from 9 s (1 step) to 12 s (3 steps) on 16 vCPUs (AMD EPYC), summing to 50 s.", "r²SCAN DFPT Γ-point phonons with their ground state, 3 runs (16 atoms, 98 k-points): 49 to 55 s each on 16 vCPUs (AMD EPYC), summing to 2.6 min.", "Together these used 54 vCPU-minutes."]}}